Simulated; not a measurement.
{"formula": "SrHfN2", "space_group": "R-3m", "property": "point defect", "of": {"defect": "Sr on Hf's site"}, "method": {"name": "DD-RSH-CAM supercell at one k-point, with the atoms held where r²SCAN left them after a search in PBEsol, and corrected for its size", "program": "VASP 6.6.1, with our DFT code for the band gap and the permittivities, and pydefect 0.10.1 for the correction", "known_error": "This sort of defect wasn't checked systematically, but donors' levels deeper than 0.1 eV were 0.4 eV from measured ones on average, and anion vacancies' 0.2 eV."}, "notes": ["Charges from +4 to −2 were calculated, in a supercell of 64 atoms whose images lie 9.7 Å apart. There, at one mean-value k-point, away from Γ, VASP relaxed 23 defect structures with PBEsol, and then, with r²SCAN, the best at each charge that the defect held. A relaxation stops, often at its first step in the second functional, once it is predicted to gain under 4 meV more in the first or 8 meV in the second, and that gain is counted. One that runs out of steps may have up to 50 meV left. The size correction (after Kumagai and Oba) uses a static permittivity of 39 to 143 by axis.", "This Sr has no valence electron left to give once the defect's charge is −2, so at +4 the further holes are on the host's atoms. Only the nearest neighbours are listed, so longer bonds may be left out.", "The remaining notes are on the crystal's structure and ground state.", "A real form can lie above another if it is made at high pressure or temperature. DFT can also misrank two forms, as r²SCAN puts rutile above anatase, and hcp Co above bcc."], "caution": "Some of these results are doubtful; see the notes after them.", "structure": {"cell": {"a": 3.341, "c": 17.712}, "sites": [["Sr", "3a", 0, 0, 0], ["Hf", "3b", 0, 0, 0.5], ["N", "6c", 0, 0, 0.2328]], "relaxed_in": "r²SCAN", "starting_structure": "a calculated one from the Materials Project"}, "values": {"host_band_gap_eV": 1.27}, "ground_state": {"method": "r²SCAN", "program": "our DFT code", "energy_above_hull_meV_per_atom": 17, "magnetic_order": "none"}, "notes_on_the_results": {"notes": ["VASP then ran DD-RSH-CAM on six of the defect's structures and on the perfect cell, with the atoms held. Those are the states that were stable in r²SCAN or might become so, and the hybrid hasn't tested any other charge. The valence-band top is the perfect cell's highest level, moved by r²SCAN's step from its k-point to the true top, and the gap of 1.3 eV is DD-RSH-CAM's by our DFT code. These values leave out spin–orbit coupling, which narrows the ground state's gap by 0.04 eV. DD-RSH-CAM's share of exact exchange falls from 100% at short range to 12% at long range, which is the inverse of the crystal's electronic permittivity, and is half way between at 0.3 Å. Where a band edge is made of d levels whose shell isn't full, DD-RSH-CAM's gap can be far too wide: by 1 to 3 eV in the monoxides from MnO to NiO (Liu et al., 2020, J. Phys.: Condens. Matter 32, 015502). In our tests it is 0.7 eV too wide in TiO₂, whose shell is empty, and in LiCoO₂, whose cobalt has no moment, it is 6.5 eV where HSE06 gives 4.2.", "The study in r²SCAN has these doubts. A separate search, for the crystal's doping limits, found this defect lower, with a formation energy at the valence-band top of 3.89 eV at a charge of −1. So which charges are stable isn't settled, nor is any level or energy that this undercuts. Whether a charge more positive than −1 is stable isn't known, since that turns on an energy that this method can't give. The hybrid ran only on its structures, so a level beside a charge of 0, −1 and −2 isn't settled here either.", "As the Fermi level rises through the gap, the defect's charge seems to go from +4 to +3, then −2. (+4/+3) isn't settled, and came out 0.19 eV above the valence-band top and 1.08 eV below the conduction-band bottom. (+3/−2) isn't settled: at a charge of −1, the search for a trapped hole found only one that has at most a quarter of its orbital on any one atom, and whose depth this method can't give. Such a carrier can still be a small polaron that one atom shares with its neighbours. By r²SCAN or r²SCAN+rVV10, with the self-interaction taken out, most that we examined had over two thirds of their orbital on seven atoms. The charge of +3 may not be stable at all, since the state at a charge of −1 may lie lower.", "Counting from the valence-band top, the study from r²SCAN's energies, in HSE06's gap of 1.2 eV, has (+4/0) at 0.08 eV; (0/−2) unsettled at 0.26 eV. That puts (+4/0) 1.11 eV below HSE06's conduction-band bottom. Not all of that study's levels are settled.", "At a charge of −2, it has 6 N at 2.47 Å, where Hf had 6 N at 2.26 Å. At a charge of +3, with one unpaired electron and 59% of the atoms' spin on two N, it has 6 N at 2.45 to 2.56 Å, where Hf had 6 N at 2.26 Å, and one N atom has moved 1.9 Å off its site, and two N have formed a bond of 1.40 Å. At a charge of +4, it has 6 N at 2.44 to 2.60 Å, where Hf had 6 N at 2.26 Å, and one N atom has moved 2.0 Å off its site, and two N have formed a bond of 1.35 Å.", "At a charge of +4, DD-RSH-CAM leaves a force of 1.9 eV/Å, net of any in the perfect cell, on an atom, so that state might gain up to some tenths of an eV by relaxing.", "That near the valence-band top, and at so high a charge, (+4/+3) may not lie in the gap at all, given the error of the correction for the cell's size.", "These further numbers aren't settled. By DD-RSH-CAM's own states, at +4, +3, +2, +1, 0 and −2, (+3/−2) lies 0.39 eV above the valence-band top.", "The remaining notes are on the crystal's structure and ground state.", "The crystal lies 17 meV per atom above another structure of this formula, one from the Materials Project in space group P4/nmm.", "At its size, the gap in r²SCAN is typically 20 to 40% too narrow, by our tests, and can be under half the real one."]}, "run_times": {"this_property": ["Our DFT code, r²SCAN DFPT permittivity and Born charges with their ground state (4 atoms, 400 k-points, 1,350-point k-mesh for the density and further k-points of its own for the field's response): 62 s on 4 vCPUs (AMD EPYC).", "Our DFT code, RPA@r²SCAN dielectric matrix at one q-point with its ground state (4 atoms, 16 k-points, 512 empty bands, 150 eV screening cutoff): 5 s on 4 vCPUs (AMD EPYC).", "Our DFT code, DD-RSH-CAM single point (4 atoms, 256 k-points): 23 s on 16 vCPUs (AMD EPYC).", "Our DFT code, r²SCAN single point (4 atoms, 196 k-points): 7 s on 4 vCPUs (Intel Xeon).", "Our DFT code, HSE06 single point (4 atoms, 256 k-points): 21 s on 16 vCPUs (AMD EPYC).", "Our DFT code, r²SCAN single point with band energies (4 atoms, 432 k-points, bands at 4 k-points): 10 s on 4 vCPUs (Intel Xeon).", "Our DFT code, r²SCAN DFPT Γ-point phonons, permittivity and Born charges with their ground state (4 atoms, 400 k-points, 1,350-point k-mesh for the density and further k-points of its own for the field's response): 3.5 min on 4 vCPUs (AMD EPYC).", "pydefect, finite-size charge corrections, 33 runs: 2 to 6 s each on 4 vCPUs, summing to 88 s.", "Its runs, timed or not, include those on the perfect crystal, and the semilocal search for the defect's structures."]}}